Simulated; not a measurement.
{"formula": "Ca3Au8Ge3", "space_group": "C2/m", "property": "orbital make-up of the electronic states", "method": {"name": "r²SCAN, with Löwdin's projections of the states", "program": "our DFT code", "known_error": "In our tests on 61 crystals, our DFT code and VASP agreed within 0.05 eV on a centre and 1 point on a share nine times in ten, but another choice of orbitals often changes a share by 10 to 60% of itself, and typically moves a centre by 0.1 eV, or by 0.3 for an early metal's d and 0.7 for a metal's p."}, "notes": ["Our DFT code projects the states on free atoms' orbitals, made orthogonal by Löwdin's method, and our own script averages over energy, so counts and shares are approximate.", "A shell's centre is the mean energy of the middle 80% of its filled states, over all its element's atoms, and its marks are the means around their 10% and 90% points. Its count includes its share of the bonds, so a formally empty shell has one too.", "Energies are from the Fermi level, and states are counted down to −12 eV, or −17 for Ge 4s and Ge 4p. A shell may have gaps between its marks, so its centre is a mean and needn't be a level. Weight in a distant band can pull a mark far out, and the centre too.", "Densities of states are of both spins, and are converged to about 5%, except beside narrow peaks and in dips. Those at the Fermi level are averaged over about 0.1 eV, so beside a steep edge they take in its tail.", "The rest of the states lies in shells that aren't named, such as most elements' outer s, or in no orbital, as between the atoms. Most metals' empty p shells aren't projected on, so their neighbours' counts and shares take in part of that weight.", "The empty d shell of Ca is projected on for the shares, and not for the counts.", "The d shell of Ca is wide enough to take in part of the neighbours' states, so its weight at the Fermi level can be too high.", "These states are calculated without spin–orbit coupling, which would split Au 5d."], "caution": "The crystal's structure or ground state is in some doubt; see the notes after the results.", "values": {"filled_shells": {"Au 5d": {"electrons_per_atom": 9.7, "centre_eV": -4.77, "lower_mark_eV": -6.2, "upper_mark_eV": -3.1}, "Ge 4s": {"electrons_per_atom": 1.7, "centre_eV": -8.7, "lower_mark_eV": -10.7, "upper_mark_eV": -1.9}, "Ge 4p": {"electrons_per_atom": 3.3, "centre_eV": -3.6, "lower_mark_eV": -6.7, "upper_mark_eV": -0.5}}, "states_at_the_fermi_level_per_eV_per_atom": 0.36, "mean_states_per_eV_per_atom_in_ranges_from_the_fermi_level": {"−1.5 to 0 eV": 0.36, "−0.3 to 0 eV": 0.37, "0 to 0.3 eV": 0.36, "0 to 1.5 eV": 0.32}, "shares_at_the_fermi_level_percent": {"Ge 4p": 34, "Ca 3d": 19, "Au 5d": 16, "Ge 4s": 4, "the rest": 28}, "states_at_the_fermi_level_per_eV_per_atom_of_its_element": {"Ca 3d": 0.32, "Au 5d": 0.1, "Ge 4s": 0.067, "Ge 4p": 0.58}}, "structure": {"cell": {"a": 16.099, "b": 4.58, "c": 9.105, "beta": 122.29}, "sites": [["Ca", "2a", 0, 0, 0], ["Ca", "4i", 0.2942, 0, 0.28], ["Au", "4i", 0.1285, 0, 0.8402], ["Au", "4i", 0.1412, 0, 0.4208], ["Au", "4i", 0.3451, 0, 0.9683], ["Au", "4i", 0.494, 0, 0.6732], ["Ge", "2c", 0, 0, 0.5], ["Ge", "4i", 0.3321, 0, 0.6834]], "relaxed_in": "r²SCAN", "starting_structure": "a calculated one from the Alexandria database"}, "ground_state": {"method": "r²SCAN", "program": "our DFT code", "energy_above_hull_meV_per_atom": 36, "magnetic_order": "none"}, "notes_on_the_results": {"notes": ["Within 1.5 eV of the Fermi level the density of states, per eV and atom and averaged over about 0.1 eV, is highest (0.41) at −0.35 eV. Within 1.5 eV of the Fermi level it is lowest (0.26) at +0.85 eV.", "The remaining notes are on the crystal's structure and ground state.", "Another structure of this formula, one from the Materials Project in space group P2/m, lies 27 meV per atom below the crystal."]}, "run_times": {"this_property": ["Our DFT code, r²SCAN single point with density of states, 2 runs (14 atoms, 9×9×9 k-mesh, 16×16×16 k-mesh for the density of states): 5.0 to 6.8 min each on 16 vCPUs (Intel Xeon).", "Of these, the runs added for the analysis of the shells (methods run: r²SCAN) used 79 vCPU-minutes.", "Of these, the runs added for the analysis of the Fermi level (methods run: r²SCAN) used 1.8 vCPU-hours.", "A calculation may also rest on runs that weren't added for it."]}}